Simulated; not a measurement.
{"formula": "LiNi2P3O10", "space_group": "P2_1/m", "property": "lattice thermal conductivity", "of": {"temperature_K": 600}, "method": {"name": "the phonons' Boltzmann equation with three-phonon, four-phonon and isotope scattering but none by spins, and wave-like tunnelling between branches, on forces from r²SCAN+U", "program": "The DFT code, phono3py 4.13 and FourPhonon 1.3, with our own scripts for the force constants", "known_error": "In our test of r²SCAN near 300 K on 7 crystals with such strongly damped phonons, it was typically a factor of 1.4 from the measured value, and mostly too low. None of those was a metal or a magnet, or held hydrogen."}, "notes": ["The conductivity is a mean over directions, for the perfect lattice as it is at 0 K, whether or not that survives to this temperature.", "The force constants were fitted to the forces in 70 randomly displaced supercells, with Born charges found by perturbation theory with PBEsol+U, on the crystal as relaxed in that, with a U of 6.2 eV on Ni.", "The forces are those of the antiferromagnetic state that was calculated, at 0 K. Heat that the spins carry is left out, and so is their scattering of phonons. That scattering would lower the lattice's part, above all where the spins are disordered. In our test at 300 K, MnF₂, MnO and MnTe, and NiO and Fe₂O₃ with a U, came out at 0.7 to 1.4 times their measured conductivities, but Cr₂O₃ at 3.4 times.", "The strongest bonds set the cubic forces' share, which says little of a loosely held atom.", "The carriers' medians are weighted by the heat that each mode carries, and that of the free path needn't be the product of the other two. These medians follow whichever modes still carry the heat, so more scattering can raise them.", "Branches are counted from the lowest at each wavevector.", "The phonons' mesh has 175 wavevectors, and a listed mode's share of the heat is that of all its equivalent wavevectors together. The modes nearest Γ also stand for the longer waves that the mesh misses, so their shares, and those of the lowest frequencies, depend on the mesh. The four-phonon rates are sampled at random, so the lifetime and share of a mode that is scattered mostly that way can be far off.", "Tunnelling between branches is in the conductivity, and is left out of the shares of the heat and of the medians.", "An element's sites are numbered in the order in which the structure lists them.", "The heat capacity and the diffusivity too are the vibrations' alone.", "Wavevectors q are in the reciprocal axes of the conventional cell.", "The remaining notes are on the crystal's structure and ground state.", "In our tests on oxides of divalent Mn or Ni, the gap in r²SCAN with a U was mostly too narrow, by up to 1.8 eV.", "r²SCAN+U can choose the wrong magnetic order, or give one to a crystal that really has none."], "caution": "Some of these results are doubtful; see the notes after them.", "structure": {"cell": {"a": 4.588, "b": 8.366, "c": 8.923, "beta": 98.01}, "sites": [["Li", "2a", 0, 0, 0], ["Ni", "4f", 0.0357, 0.0694, 0.3366], ["P", "2e", 0.3322, 0.25, 0.8214], ["P", "2e", 0.4632, 0.25, 0.146], ["P", "2e", 0.6016, 0.25, 0.5347], ["O", "2e", 0.2931, 0.25, 0.4458], ["O", "2e", 0.5538, 0.25, 0.9758], ["O", "2e", 0.5681, 0.25, 0.7104], ["O", "2e", 0.7677, 0.25, 0.2398], ["O", "4f", 0.1593, 0.0977, 0.8123], ["O", "4f", 0.2292, 0.5969, 0.4869], ["O", "4f", 0.2886, 0.0982, 0.1602]], "relaxed_in": "r²SCAN+U (U = 2.4 eV on Ni)", "starting_structure": "a measured one from the Crystallography Open Database"}, "values": {"conductivity_W_per_m_K": 2.9, "conductivity_by_axis_W_per_m_K": {"a": 2.9, "b": 2.6, "c": 3.3}, "isotopically_pure_conductivity_W_per_m_K": 2.9, "conductivity_in_100_nm_grains_W_per_m_K": 2.5, "conductivity_by_axis_within_one_100_nm_grain_W_per_m_K": {"a": 2.4, "b": 2.2, "c": 2.8}, "frequency_below_which_heat_is_carried_in_100_nm_grains_cm-1": {"50%": 76, "90%": 252}, "percent_of_heat_by_the_lowest_three_branches_in_100_nm_grains": 68, "lattice_thermal_diffusivity_mm2_per_s": 0.87, "isochoric_heat_capacity_MJ_per_m3_K": 3.36, "heat_carriers": {"median_free_path_nm": 18, "median_speed_km_per_s": 3.8, "median_lifetime_ps": 4.0, "percent_of_heat_capacity_that_carries_half_the_heat": 0.41}, "frequency_below_which_heat_is_carried_cm-1": {"50%": 72, "90%": 209}, "percent_of_heat_by_frequency_cm-1": {"0 to 50": 17, "50 to 100": 56, "100 to 150": 12, "150 to 200": 4, "200 to 250": 3, "250 to 300": 2, "300 to 350": 0, "350 to 400": 0, "400 to 450": 0, "450 to 500": 1, "over 500": 5}, "percent_of_heat_by_branch": {"1": 25, "2": 25, "3": 24, "4": 3, "5": 2, "6": 3, "7 to 96": 17}, "modes_that_carry_the_most_heat": [{"branch": 3, "at": "q = (0, 0, 1/5)", "equivalent_wavevectors": 2, "frequency_cm-1": 66, "speed_km_per_s": 8.4, "lifetime_ps": 9.8, "percent_of_heat": 6.6}, {"branch": 1, "at": "q = (1/7, 1/5, 0)", "equivalent_wavevectors": 4, "frequency_cm-1": 46, "speed_km_per_s": 3.6, "lifetime_ps": 16, "percent_of_heat": 4.7}, {"branch": 3, "at": "q = (1/7, 0, 0)", "equivalent_wavevectors": 2, "frequency_cm-1": 73, "speed_km_per_s": 6.6, "lifetime_ps": 7.0, "percent_of_heat": 4.4}, {"branch": 3, "at": "q = (0, 1/5, 0)", "equivalent_wavevectors": 2, "frequency_cm-1": 54, "speed_km_per_s": 6.5, "lifetime_ps": 8.7, "percent_of_heat": 3.9}, {"branch": 1, "at": "q = (0, 1/5, 1/5)", "equivalent_wavevectors": 4, "frequency_cm-1": 45, "speed_km_per_s": 4.4, "lifetime_ps": 8.8, "percent_of_heat": 3.1}, {"branch": 3, "at": "q = (0, 1/5, 1/5)", "equivalent_wavevectors": 4, "frequency_cm-1": 77, "speed_km_per_s": 7.1, "lifetime_ps": 3.3, "percent_of_heat": 3.0}, {"branch": 2, "at": "q = (1/7, 0, −1/5)", "equivalent_wavevectors": 2, "frequency_cm-1": 53, "speed_km_per_s": 4.3, "lifetime_ps": 11, "percent_of_heat": 2.4}, {"branch": 2, "at": "q = (0, 1/5, 1/5)", "equivalent_wavevectors": 4, "frequency_cm-1": 53, "speed_km_per_s": 4.7, "lifetime_ps": 6.0, "percent_of_heat": 2.4}], "heat_capacity_weighted_anharmonic_linewidth_percent_of_frequency": 4.7, "cubic_forces_at_classical_thermal_displacements_percent_of_harmonic": 18, "four_phonon_percent_of_heat_carrying_phonons_scattering": 18, "tunnelling_percent_of_conductivity": 25}, "ground_state": {"method": "r²SCAN+U", "program": "dft", "energy_above_hull_meV_per_atom": 0, "magnetic_order": "antiferromagnetic"}, "notes_on_the_results": {"notes": ["The conductivity would be 20% higher without four-phonon scattering, and unchanged in the relaxation-time approximation.", "Our own correction for the longest sound waves, which phono3py's mesh samples poorly, gives 15% of the conductivity.", "The grains' walls are taken to scatter every phonon. The conductivity in grains includes 0.73 W/(m K) of tunnelling, which was calculated again with the walls' scattering added to the modes' widths. The values by axis within one grain include tunnelling.", "Tunnelling isn't calculated again for the mean values without four-phonon scattering and with one isotope of each element, but is held at 0.73 W/(m K).", "By the fitted force constants, the lowest optical mode at Γ is 98 cm⁻¹, with 63% of its kinetic energy on Li and 33% on O (20% on O5); and the lowest mode of the waves that double the cell, at q = (0, 0, 1/2), is 55 cm⁻¹, moving the atoms mostly along b, with 40% of its kinetic energy on Ni, 40% on O (11% on O6) and 20% on P (11% on P3). A mode can be low because its atoms are heavy, so these shares needn't show which atom is held most loosely.", "At 600 K its phonons are strongly damped. Heat then also shifts their frequencies, which is left out, and can change the value by a third or more.", "A separate calculation of its harmonic spectrum, by frozen waves, found no imaginary mode at its own wavevectors."]}, "run_times": {"this_property": ["Drawing of randomly displaced supercells: 4 s on 4 vCPUs (AMD EPYC).", "r²SCAN+U single point, 74 runs (spin-polarised): from 15 s (96 atoms, 3 k-points) to 96 s (160 atoms, 4 k-points) on 16 vCPUs, summing to 45 min.", "PBEsol+U single point, 2 runs (32 atoms, spin-polarised): 13 s (45 k-points) and 33 s (126 k-points) on 16 vCPUs (AMD EPYC).", "PBEsol+U relaxation (32 atoms, 45 k-points, spin-polarised, 6 steps): 21 s on 16 vCPUs (AMD EPYC).", "PBEsol+U single point with band energies, 3 runs (32 atoms, 126 k-points, spin-polarised): from 37 s (bands at 34 k-points) to 55 s (bands at 109 k-points) on 16 vCPUs (AMD EPYC), summing to 2.2 min.", "PBEsol+U DFPT permittivity and Born charges with their ground state (32 atoms, 45 k-points, further k-points of its own for the field's response, spin-polarised): 2.2 min on 16 vCPUs (AMD EPYC).", "phono3py and FourPhonon, phonon Boltzmann transport with three-phonon scattering and randomly sampled four-phonon processes, after a fit of force constants to given forces (32 atoms, 175 three-phonon q-points): 11 min on 16 vCPUs (AMD EPYC).", "Together these used 16 vCPU-hours."]}}